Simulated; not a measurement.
{"formula": "FrNiAlF6", "space_group": "Imma", "property": "effective masses", "method": {"name": "r²SCAN+U without spin–orbit coupling or phonons, as the bare bands' conductivity masses, averaged over each edge's carriers at 300 K", "program": "The DFT code and BoltzTraP2 26.3.1"}, "notes": ["A carrier's mass is the harmonic mean over directions.", "The distance to the next band is the least at one k-point, among the states within 0.1 eV of the edge.", "Spin–orbit coupling on its heavy atoms can change the masses markedly.", "The moments are held in their order, which a real crystal may have lost at 300 K. Another order, even of nearly the same energy, can halve or double a heavy mass.", "Values are capped at 50 mₑ. A heavier mass is only rough, and the interpolation's noise can make it far too light.", "These masses can depend strongly on the U, and with the same U two codes differed by a quarter in one of our tests. Real carriers in such a crystal may hop as small polarons, which are left out.", "Coordinates of k are in the reciprocal axes of the conventional cell.", "The remaining notes are on the crystal's structure and ground state.", "Nearly all the compounds of Fr from which the hull is built are copies of like elements' compounds, so a missing competing phase is likelier than usual.", "In our tests on five chlorides and bromides, the gap in r²SCAN with a U was up to 1.5 eV too narrow. We have tested no fluoride, whose gap may be several eV too narrow.", "r²SCAN+U can choose the wrong magnetic order, or give one to a crystal that really has none."], "caution": "Some of these results are doubtful; see the notes after them.", "structure": {"cell": {"a": 7.058, "b": 7.262, "c": 10.13}, "sites": [["Fr", "4e", 0, 0.25, 0.6216], ["Ni", "4a", 0, 0, 0], ["Al", "4c", 0.25, 0.25, 0.25], ["F", "4e", 0, 0.25, 0.299], ["F", "4e", 0, 0.25, 0.9218], ["F", "16j", 0.2054, 0.0744, 0.1292]], "relaxed_in": "r²SCAN+U (U = 2.4 eV on Ni)", "starting_structure": "a guess, made by putting other elements into another crystal's structure, with its cell estimated from like compounds, by learned potentials and a fit to DFT's volumes"}, "values": {"electron_mass_mₑ": "over 50", "electron_masses_by_direction_mₑ": {"along a": "over 50", "along c": "over 50", "along b": "over 50"}, "electron_density_of_states_mass_mₑ": 34, "effective_density_of_conduction_states_at_300_K_per_cm3": 4.9e+21, "conduction_bottom_at": "zone-boundary point k = (0.5, 0, 0.5)", "distance_to_the_next_conduction_band_of_its_spin_eV": 0.13, "hole_mass_mₑ": 5.3, "hole_masses_by_direction_mₑ": {"along b": 1.9, "along c": 45, "along a": "over 50"}, "hole_density_of_states_mass_mₑ": 9.2, "effective_density_of_valence_states_at_300_K_per_cm3": 7e+20, "valence_top_at": "Γ", "distance_to_the_next_valence_band_of_its_spin_eV": 0.09}, "ground_state": {"method": "r²SCAN+U", "program": "dft", "energy_above_hull_meV_per_atom": 0, "magnetic_order": "antiferromagnetic"}, "notes_on_the_results": {"notes": ["Electrons, whose edge lies at the zone-boundary point k = (0.5, 0, 0.5): 70 mₑ along a, 530 along c and 1700 along b, with a harmonic mean of 180. Their density-of-states mass, with all bands and valleys, is 33.7 mₑ. At the edge's own wavevector, the next band of its spin lies 0.19 eV higher. Among the states within 0.1 eV of the edge, that vertical distance falls to about 0.13 eV.", "Holes, whose edge lies at Γ: 1.86 mₑ along b, 45.4 along c and 89 along a, with a harmonic mean of 5.26. Their density-of-states mass, with all bands and valleys, is 9.23 mₑ. At the edge's own wavevector, the next band of its spin lies 0.14 eV lower. Among the states within 0.1 eV of the edge, that vertical distance falls to about 0.09 eV."], "on_the_method": {"known_error": "We have no test on magnets or on bands as narrow as its electrons' and holes', whose masses depend strongly on the functional and the U, and whose real carriers often hop as small polarons."}}, "run_times": {"this_property": ["r²SCAN+U single point with band energies, 5 runs (18 atoms, 144 k-points, spin-polarised): from 43 s (bands at 320 k-points) to 1.9 min (bands at 296 k-points) on 16 vCPUs, summing to 5.9 min.", "BoltzTraP2, band interpolation and Boltzmann transport (18 atoms, 10 bands, 546 irreducible k-points): 6 s on 4 vCPUs (AMD EPYC).", "Together these used 95 vCPU-minutes."]}}